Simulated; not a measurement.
{"formula": "ZrRhSb", "space_group": "F-43m", "property": "infrared spectrum", "method": {"name": "r²SCAN, from the harmonic vibrations at Γ and the Born charges", "program": "dft", "known_error": "In our tests of r²SCAN on 200 measured infrared and Raman lines of 41 crystals, half of the frequencies were within 1.6% and nine in ten within 7%, soft ones worst, but no intensity was compared with a measurement."}, "notes": ["By symmetry, the optical modes are 2T2, seen in both Raman and infrared spectra.", "Only a few kinds of bond are examined in naming a mode's motion, so it may also stretch others.", "The lines are at their harmonic, transverse frequencies. Stability away from Γ wasn't calculated. Intensities are areas, averaged over directions and for a mole of the formula as it's written. A relative one has the largest as 100. Only the main shares of the kinetic energy are given.", "The values leave out spin–orbit coupling.", "The remaining notes are on the crystal's structure and ground state.", "The gap in r²SCAN is typically 20 to 30% too narrow, by our tests."], "values": {"infrared_active_lines": 2, "strongest_line_cm-1": 207, "its_intensity_km_per_mol": 948, "total_intensity_km_per_mol": 1024, "highest_polar_longitudinal_frequency_cm-1": 246, "lines": [{"frequency_cm-1": 184, "symmetry": "T2", "relative_intensity": 8, "raman_active": true, "kinetic_energy": "Sb 61%, Zr 21%, Rh 18%", "motion": "stretches Rh–Sb"}, {"frequency_cm-1": 207, "symmetry": "T2", "relative_intensity": 100, "raman_active": true, "kinetic_energy": "Zr 50%, Rh 50%"}]}, "structure": {"cell": {"a": 6.296}, "sites": [["Zr", "4a", 0, 0, 0], ["Rh", "4c", 0.25, 0.25, 0.25], ["Sb", "4b", 0.5, 0.5, 0.5]], "relaxed_in": "r²SCAN", "starting_structure": "a calculated one from the Materials Project"}, "ground_state": {"method": "r²SCAN", "program": "dft", "energy_above_hull_meV_per_atom": 0, "magnetic_order": "none"}, "notes_on_the_results": {"notes": ["The Born charges, as means over directions and each element's atoms, are 3.15 for Zr, −4.76 for Rh and 1.60 for Sb. A flat surface's strongest phonon polariton, at which the permittivity is −1, lies at 244 cm⁻¹."]}, "run_times": {"this_property": ["r²SCAN DFPT Γ-point phonons, permittivity and Born charges with their ground state (3 atoms, 6×6×6 k-mesh, further k-points of its own for the field's response): 19 s on 4 vCPUs (AMD EPYC)."]}}